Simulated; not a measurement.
{"formula": "YCoGa", "space_group": "Pnma", "property": "vacancy", "of": {"defect": "Ga vacancy", "ends_as": "Co on Ga's site beside a vacancy of Co", "charge": 0}, "method": {"name": "r²SCAN supercell, relaxed in a fixed cell", "program": "dft", "known_error": "In 25 pure metals the vacancy's energy was 0.3 eV from the measured one on average and up to 1.1 eV off; no alloy or metallic compound was checked, and of magnetic compounds only two oxides, whose O vacancies were 0.3 and 0.9 eV too high."}, "notes": ["It is in an antiferromagnetic supercell of 48 atoms that repeats every 9.9 Å.", "In the compound the chemical potential of Ga is at most its element's, and wherever it is lower, the vacancy costs less by as much.", "The remaining notes are on the crystal's structure and ground state.", "r²SCAN puts the magnetic metals Cr, Fe and Co too low in energy beside many of their compounds, so one that has been made can seem unstable, most of all where that element is among its competing phases.", "A non-collinear magnetic order, of which none was calculated, may be lower.", "r²SCAN can give a metal moments that are too large, or that the real one lacks, and can choose the wrong order."], "caution": "The crystal's structure or ground state is in some doubt; see the notes after the results.", "values": {"formation_energy_with_its_atom_put_in_its_element_eV": 2.77, "the_same_with_no_atom_moved_eV": 3.15, "element_as": "α-Ga (space group Cmce)", "change_of_net_moment_muB": 0.9}, "structure": {"cell": {"a": 7.214, "b": 4.418, "c": 6.85}, "sites": [["Y", "4c", 0.0206, 0.25, 0.1956], ["Co", "4c", 0.3447, 0.25, 0.9285], ["Ga", "4c", 0.1938, 0.25, 0.6041]], "relaxed_in": "r²SCAN", "starting_structure": "a calculated one from the Materials Project"}, "ground_state": {"method": "r²SCAN", "program": "dft", "energy_above_hull_meV_per_atom": 52, "magnetic_order": "antiferromagnetic"}, "notes_on_the_results": {"notes": ["Relaxing moves the nearest atoms: 4 Co by between 2.27 Å inwards and 0.09 Å outwards. One Co atom moves into the empty site and leaves its own, so the defect is an antisite beside a vacancy of Co. The distances that shorten by 0.4 Å or more, to under 3.6 Å, are 1 Co–Y from 5.54 to 2.88 Å, 2 Co–Y from 3.54 to 3.03 Å, 3 Co–Co from 4.32 to 2.45 Å and 1 Co–Y from 4.46 to 3.13 Å.", "A learned potential (PET-OMat) gave DFT its first guess. It also pushed the atoms around this vacancy to look for other minima, and the lowest that it reached in that way led DFT to the form that counts. Such a search can miss a still lower one. Also relaxed: the same site from its first guess, 0.09 eV higher (its largest move is Co's 0.25 Å).", "The remaining notes are on the crystal's structure and ground state.", "Learned potentials relaxed some other structures of this formula and put them higher, and DFT didn't calculate them, so one may still be lower."]}, "run_times": {"this_property": ["The learned potential PET-OMat, relaxations of a supercell with a vacancy (47 atoms, 1 defect position): 55 s on 16 vCPUs (AMD EPYC).", "r²SCAN relaxation in a fixed cell, 3 runs (16 k-points, spin-polarised): from 79 s (48 atoms, 4 steps) to 92 s (47 atoms, 5 steps) on 16 vCPUs (AMD EPYC), summing to 4.3 min.", "r²SCAN single point, 4 runs (spin-polarised): from 56 s (12 atoms, 864 k-points) to 11 min (47 atoms, 6×6×6 k-mesh) on 16 vCPUs (AMD EPYC), summing to 21 min.", "r²SCAN single point (12 atoms, 64 k-points, spin-polarised): 24 s on 4 vCPUs (AMD EPYC).", "Together these used 7.0 vCPU-hours.", "Its runs, timed or not, include those on the perfect crystal, but not any shared ones behind its element's energy."]}}